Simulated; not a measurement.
{"formula": "NaLiF2", "space_group": "R-3m", "property": "effective masses", "method": {"name": "r²SCAN without spin–orbit coupling or phonons, as the bare bands' conductivity masses, averaged over each edge's carriers at 300 K", "program": "The DFT code and BoltzTraP2 26.3.1", "known_error": "We have no test on bands as narrow as its holes', whose masses depend strongly on the functional, and whose real carriers often hop as small polarons, while in our tests the electrons' masses of 12 semiconductors were 8% off HSE06's."}, "notes": ["A carrier's mass is the harmonic mean over directions.", "The distance to the next band is the least at one k-point, among the states within 0.1 eV of the edge.", "The remaining notes are on the crystal's structure and ground state.", "The gap of a halide in r²SCAN is typically 25 to 35% too narrow, by our tests."], "structure": {"cell": {"a": 3.033, "c": 15.074}, "sites": [["Na", "3a", 0, 0, 0], ["Li", "3b", 0, 0, 0.5], ["F", "6c", 0, 0, 0.2409]], "relaxed_in": "r²SCAN", "starting_structure": "a calculated one from the Alexandria database"}, "values": {"electron_mass_mₑ": 0.69, "electron_masses_by_direction_mₑ": {"in the ab plane": 0.68, "along c": 0.73}, "electron_density_of_states_mass_mₑ": 0.69, "effective_density_of_conduction_states_at_300_K_per_cm3": 1.4e+19, "conduction_bottom_at": "Γ", "distance_to_the_next_conduction_band_eV": 3.31, "hole_mass_mₑ": 6.3, "hole_masses_by_direction_mₑ": {"in the ab plane": 6.5, "along c": 6.0}, "hole_density_of_states_mass_mₑ": 14, "effective_density_of_valence_states_at_300_K_per_cm3": 1.3e+21, "valence_top_at": "Γ", "distance_to_the_next_valence_band_eV": 0.0}, "ground_state": {"method": "r²SCAN", "program": "dft", "energy_above_hull_meV_per_atom": 42, "magnetic_order": "none"}, "run_times": {"this_property": ["r²SCAN single point with band energies, 6 runs (4 atoms, 256 k-points): from 4 s (bands at 1 k-point) to 6 s (bands at 320 k-points) on 4 vCPUs (Intel Xeon), summing to 33 s.", "BoltzTraP2, band interpolation and Boltzmann transport (4 atoms, 6 bands, 599 irreducible k-points): 16 s on 4 vCPUs (AMD EPYC).", "Together these used 3.3 vCPU-minutes."]}}